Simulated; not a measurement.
{"formula": "EuVO4", "space_group": "I4_1/amd", "property": "relaxed structure and ground state", "method": {"name": "rVV10", "program": "VASP 6.6.1", "in_general": "The crystal is relaxed with density functional theory in VASP, a plane-wave PAW code, using rVV10, a nonlocal van der Waals functional, with spin. DFT starts from a learned potential's guess (PET-MAD or PET-OMat) where that lies near the starting structure, and from the starting structure too where the guess goes far. A few collinear magnetic orders are tried wherever a moment survives, and the relaxation keeps the starting symmetry unless such an order lowers it. All this is at 0 K, for perfectly ordered crystals, without zero-point energy, spin–orbit coupling or a Hubbard U. VASP gives the energies, forces and stresses, and our own optimiser moves the atoms and the cell, with the stress corrected for the finite cutoff.", "caveats": ["The ground state's runs didn't search the filling of the open d or f shell, so a state of lower energy, perhaps with a gap, may have been missed."]}, "caution": "Some of these results are doubtful; see the notes after them.", "values": {"volume_Å3_per_atom": 14.4, "density_g_per_cm3": 5.13, "formation_energy_eV_per_atom": -2.948, "band_gap_eV": 0.0, "magnetic_order": "ferromagnetic", "net_spin_moment_μB_per_formula_unit": 6.0, "largest_atomic_spin_moment_μB": 5.99}, "structure": {"origin_choice": 2, "cell": {"a": 7.317, "c": 6.453}, "sites": [["Eu", "4a", 0, 0.75, 0.125], ["V", "4b", 0, 0.25, 0.375], ["O", "16h", 0, 0.0673, 0.2047]], "relaxed_in": "rVV10", "starting_structure": "a calculated one from the Materials Project", "before_relaxation": {"space_group": "I4_1/amd", "origin_choice": 2, "cell": {"a": 7.295, "c": 6.402}, "sites": [["Eu", "4a", 0, 0.75, 0.125], ["V", "4b", 0, 0.25, 0.375], ["O", "16h", 0, 0.0685, 0.2043]]}}, "notes_on_the_results": {"notes": ["Relaxed EuVO₄: space group I4_1/amd, 12 atoms in the primitive cell, 14.40 Å³ per atom, 5.13 g/cm³", "Neighbours: Eu has 8 O (4 at 2.38 and 4 at 2.51 Å) [distorted EuO₈ triangular dodecahedron]. V has 4 O at 1.73 Å [VO₄ tetrahedron, angles 101 to 114°]. O has 1 V at 1.73 Å and 2 Eu at 2.38 and 2.51 Å. The shortest Eu–V distance is 3.23 Å, Eu–Eu 4.00 Å and V–V 4.00 Å.", "Formation energy: −2.948 eV per atom, from bcc Eu (space group Im-3m, antiferromagnetic in rVV10), bcc V (space group Im-3m) and O₂ molecules.", "A moment of about 6 μB marks Eu as trivalent, or nearly so. The real trivalent ion has no moment in its ground state, since its orbital moment, which is left out here, cancels its spin. Functionals also tend to put its one empty majority-spin 4f level too low, which can make a gap far too narrow.", "Magnetism: ferromagnetic, with a net moment of 6.00 μB per formula unit (μ₀M = 0.810 T). The moments within atomic spheres, whose radii are about 0.4 of each atom's shortest bond and so grow with it, are Eu 5.99, O −0.04 μB.", "This is the lowest state found from 13 collinear starts. On the structure relaxed from parallel spins, rougher runs with fewer k-points give the states these energies in meV per Eu, by the share of Eu–Eu pairs that are opposed: parallel with another filling of the orbitals, −14.3; half at 4.00 Å, −1.8; parallel, 0; all at 4.00 Å, +14.9. With each relaxed and with the full k-points, the best other state lies 10.9 meV per Eu higher. The list leaves out further states, from +16.5 up.", "Band gap (rVV10): none, as the valence and conduction bands overlap, by at least 0.05 eV. The density of states at the Fermi level, averaged over about 0.1 eV, is 1.43 per eV per atom. Its spin polarisation is 100%, in favour of the majority spin. It is a half-metal: the minority spin has a gap of 3.02 eV, with the Fermi level 0.61 eV above the gap's lower edge. But rVV10 puts europium's filled 4f states too high, which often closes a gap, and makes what is said of the two spins unreliable. The electrons here nearly fill whole bands, so the real crystal may well be a semiconductor."], "on_the_method": {"caveats": ["A moment of about 6 μB marks Eu as trivalent, or nearly so. The real trivalent ion has no moment in its ground state, since its orbital moment, which is left out here, cancels its spin. Functionals also tend to put its one empty majority-spin 4f level too low, which can make a gap far too narrow.", "The density of states at the Fermi level, averaged over about 0.1 eV, is 1.43 per eV per atom. Its spin polarisation is 100%, in favour of the majority spin. It is a half-metal: the minority spin has a gap of 3.02 eV, with the Fermi level 0.61 eV above the gap's lower edge. But rVV10 puts europium's filled 4f states too high, which often closes a gap, and makes what is said of the two spins unreliable."]}}, "run_times": {"this_calculation": ["VASP, rVV10 single point, 13 runs (12 atoms, spin-polarised): from 89 s to 22 min (both of those: 45 k-points, light settings) on 16 vCPUs, summing to 67 min.", "VASP, rVV10 single point, 6 runs (24 atoms, spin-polarised): from 3.5 min (36 k-points, light settings) to 20 min (128 k-points) on 32 vCPUs, summing to 55 min.", "The learned potential PET-OMat, finite-difference Hessian to precondition DFT's relaxation, 4 runs: from 7 s to 11 s (both of those: 12 atoms) on 4 vCPUs (AMD EPYC), summing to 36 s.", "VASP, rVV10 relaxation, 3 runs (12 atoms, spin-polarised): from 8.2 min (5×5×5 k-mesh, 4 steps) to 54 min (256 k-points, 4 steps) on 16 vCPUs, summing to 95 min.", "VASP, rVV10 relaxation (24 atoms, 54 k-points, spin-polarised, 4 steps): 15 min on 32 vCPUs (AMD EPYC).", "VASP, rVV10 single point with band energies (12 atoms, 256 k-points, bands at 104 k-points, spin-polarised): 14 min on 16 vCPUs (AMD EPYC).", "Together these used 84 vCPU-hours."]}}